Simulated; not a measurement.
{"formula": "SrCaSn2Te4", "space_group": "P2/m", "property": "band gap under pressure", "method": {"name": "r²SCAN+rVV10, from cells of slightly less and more volume with the shape and atoms relaxed, at 0 K", "program": "dft", "known_error": "In our tests of r²SCAN on nine mostly stiff crystals without moments, the gap's dE/d ln V was on average 1.0 eV from the measured one and its dE/dP 7 meV per GPa, though a soft crystal's error per GPa can be many times that."}, "notes": ["The slopes leave out spin–orbit coupling, which can change them.", "The remaining notes are on the crystal's structure and ground state.", "The gap in r²SCAN+rVV10 is typically 20 to 30% too narrow, by our tests.", "With spin–orbit coupling a gap in r²SCAN+rVV10 is usually too narrow, so it needn't be nearer the real one than the gap without."], "caution": "Some of these results are doubtful; see the notes after them.", "values": {"gap_slope_with_pressure_meV_per_GPa": -21.7, "gap_slope_with_log_volume_eV": 0.91, "least_direct_gap_slope_with_log_volume_eV": 0.91, "hydrostatic_bulk_modulus_GPa": 41.9}, "structure": {"cell": {"a": 7.88, "b": 4.547, "c": 7.949, "beta": 109.26}, "sites": [["Sr", "1a", 0, 0, 0], ["Ca", "1e", 0.5, 0.5, 0], ["Sn", "1f", 0, 0.5, 0.5], ["Sn", "1g", 0.5, 0, 0.5], ["Te", "2m", 0.2555, 0, 0.7471], ["Te", "2n", 0.259, 0.5, 0.2567]], "relaxed_in": "r²SCAN+rVV10", "starting_structure": "a calculated one from the Alexandria database"}, "ground_state": {"method": "r²SCAN+rVV10", "program": "dft", "energy_above_hull_meV_per_atom": 61, "band_gap_eV": 1.34, "band_gap_with_spin_orbit_eV": 1.15, "magnetic_order": "none"}, "notes_on_the_results": {"notes": ["With 2% less and more volume (steps of 0.02 in ln V), and the shape and atoms relaxed, the pressure changes by +0.87 and −0.80 GPa, which is a bulk modulus of 41.9 GPa. Each 1% of volume changes a by 0.35%, b by 0.36% and c by 0.29%, and the angles too.", "The r²SCAN+rVV10 gap changes by −20 meV when squeezed and by +17 meV when stretched, so dE/d ln V is 0.91 eV and dE/dP is −21.7 meV per GPa.", "The gap stays direct, so the least direct gap has nearly the same slope.", "A slope of under 1 eV in the volume is within the method's error, so even its sign is unsure."]}, "run_times": {"this_property": ["r²SCAN+rVV10 relaxation in a fixed cell, 7 runs (8 atoms, 128 k-points): from 8 s (1 step) to 13 s (3 steps) on 16 vCPUs (AMD EPYC), summing to 76 s.", "r²SCAN+rVV10 single point with band energies, 3 runs (8 atoms, 32 k-points, bands at 46 k-points): 13 to 16 s each on 4 vCPUs (AMD EPYC), summing to 44 s.", "Together these used 23 vCPU-minutes."]}}